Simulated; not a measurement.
{"formula": "KTaO3", "space_group": "Pm-3m", "property": "sound speeds, the Debye temperature, and rough estimates of the thermal conductivity", "method": {"name": "Christoffel's equation for sound, starting from the crystal as relaxed in RPBE", "program": "dft", "run_in": "RPBE", "by_quantity": ["Debye temperature, longitudinal speed of sound, transverse speed of sound: RPBE, from the elastic constants"], "in_general": "The elastic constants, from strained cells in the ground state's own method, give the speeds and the Debye temperature. Cahill's model gives the conductivity of a glass, and Slack's formula a rough one for the crystal, with no scattering calculated and the anharmonicity guessed from Poisson's ratio. In our test on 51 measured crystals, with r²SCAN's elastic constants, Slack's was typically off by a factor of 2.6, either way. The ground state's own program gives the stresses. Our own scripts fit the elastic constants to them, and apply the published formulas."}, "values": {"longitudinal_sound_speed_of_a_polycrystal_in_km/s": 7.06, "shear_sound_speed_of_a_polycrystal_in_km/s": 4.2, "Debye_mean_of_the_sound_speeds_in_km/s": 4.63, "highest_sound_speed_in_any_direction_in_km/s": 7.58, "lowest_sound_speed_in_any_direction_in_km/s": 3.82, "acoustic_impedance_of_a_polycrystal_in_MRayl": 47.1, "Debye_temperature_from_the_elastic_constants_in_K": 581, "least_lattice_thermal_conductivity_at_300_K_by_Cahill's_model_in_W/(m_K)": 1.24, "lattice_thermal_conductivity_at_300_K_by_Slack's_formula_in_W/(m_K)": 47.9}, "structure": {"cell": {"a": 4.055}, "sites": [["K", "1a", 0, 0, 0], ["Ta", "1b", 0.5, 0.5, 0.5], ["O", "3c", 0, 0.5, 0.5]], "relaxed_in": "RPBE", "starting_structure": "a measured one from the Crystallography Open Database"}, "notes_on_the_results": {"notes": ["Sound, from the elastic constants by the DFT code's RPBE: in a polycrystal 7.06 km/s lengthwise and 4.20 in shear, from a bulk modulus of 175 GPa, a shear modulus of 118 GPa and a density of 6.67 g/cm³. Its acoustic impedance is 47.1 MRayl.", "The three waves' speeds in km/s are 7.58, 3.82 and 3.82 along a. Over all directions they range from 3.82 to 7.58.", "Debye temperature: 581 K, from a mean speed of 4.63 km/s, which is over the single crystal's directions and weights the slowest waves most.", "Cahill's model gives 1.24 W/(m K) at 300 K for the conductivity that its lattice would have as a glass, which is roughly the least that it could have.", "Slack's formula gives 48 W/(m K) at 300 K, for 5 atoms in the primitive cell and a Grüneisen parameter of 1.39, which is only guessed from Poisson's ratio, 0.23. No scattering of phonons was calculated."]}, "run_times": {"this_calculation": ["RPBE relaxation in a fixed cell for the elastic constants, 2 runs (5 atoms, 256 k-points, 1 step): 2 to 6 s each on 4 vCPUs."]}}